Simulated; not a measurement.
{"formula": "ScAsO3", "space_group": "C2/c", "property": "band gap under pressure", "method": {"name": "r²SCAN, from cells of slightly less and more volume with the shape and atoms relaxed, at 0 K", "program": "dft", "known_error": "In our tests of r²SCAN on nine mostly stiff crystals without moments, the gap's dE/d ln V was on average 1.0 eV from the measured one and its dE/dP 7 meV per GPa, though a soft crystal's error per GPa can be many times that."}, "notes": ["The remaining notes are on the crystal's structure and ground state.", "The gap in r²SCAN is typically 20 to 30% too narrow, by our tests."], "caution": "Some of these results are doubtful; see the notes after them.", "structure": {"cell": {"a": 9.754, "b": 5.909, "c": 9.91, "beta": 106.75}, "sites": [["Sc", "4c", 0.25, 0.25, 0], ["Sc", "4e", 0, 0.2393, 0.25], ["As", "8f", 0.1546, 0.3842, 0.656], ["O", "8f", 0.089, 0.334, 0.0922], ["O", "8f", 0.1563, 0.4682, 0.8297], ["O", "8f", 0.1682, 0.0322, 0.3554]], "relaxed_in": "r²SCAN", "starting_structure": "a guess, made by putting other elements into another crystal's structure, and relaxing or resizing it with learned potentials"}, "values": {"gap_slope_with_pressure_meV_per_GPa": null, "gap_slope_with_log_volume_eV": null, "least_direct_gap_slope_with_log_volume_eV": -1.77, "hydrostatic_bulk_modulus_GPa": 78.3}, "ground_state": {"method": "r²SCAN", "program": "dft", "energy_above_hull_meV_per_atom": 34, "band_gap_eV": 4.07, "magnetic_order": "none"}, "notes_on_the_results": {"notes": ["With 2% less and more volume (steps of 0.02 in ln V), and the shape and atoms relaxed, the pressure changes by +1.62 and −1.51 GPa, which is a bulk modulus of 78.3 GPa. Each 1% of volume changes a by 0.26%, b by 0.59% and c by 0.17%, and the angles too.", "The r²SCAN gap changes by +25 meV when squeezed and by −34 meV when stretched. Those make no single slope. The squeezed side alone gives a dE/d ln V of −1.23 eV and the stretched side −1.70, and neither counts as a result.", "The least direct gap changes by +32 meV when squeezed and by −39 meV when stretched, so its dE/d ln V is −1.77 eV and its dE/dP is 22.6 meV per GPa.", "The remaining notes are on the crystal's structure and ground state.", "Another structure of this formula, one from Alexandria in space group R3m, lies 5 meV per atom below the crystal."]}, "run_times": {"this_property": ["r²SCAN relaxation in a fixed cell, 7 runs (20 atoms, 192 k-points): from 17 s (1 step) to 52 s (5 steps) on 16 vCPUs, summing to 3.6 min.", "r²SCAN single point with band energies, 3 runs (20 atoms, 32 k-points): from 7 s (bands at 59 k-points) to 9 s (bands at 42 k-points) on 16 vCPUs (Intel Xeon), summing to 23 s.", "Together these used 63 vCPU-minutes."]}}